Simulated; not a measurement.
{"formula": "NdRu2Ge2", "space_group": "I4/mmm", "property": "surface energy and work function", "of": {"face": "(1 0 3)", "termination": "Ru, with Ge at 0.40 Å beneath it as cut"}, "method": {"name": "r²SCAN on a slab", "program": "our DFT code", "known_error": "In our r²SCAN tests, work functions were 0.2 eV too low on average and up to 0.7 (37 faces of 16 crystals), and five elements' mean surface energies within 21% of measurement; compounds' are untested."}, "notes": ["The surface stress is rough: in our test on one face of a metal, it went from 0.8 to 1.9 N/m with the mesh and the thickness.", "The slab is bare and stoichiometric. A learned potential (PET-OMat) chose its cut and starting positions, from which r²SCAN relaxed it. A reconstruction may have been missed, and no other thickness was tried.", "The remaining notes are on the crystal's structure and ground state.", "Nd is calculated as trivalent, with its 4f electrons held in the core, so their moment and levels are left out. Its PAW file is pslibrary's, regenerated with an added f projector that was set by agreement with VASP."], "values": {"surface_energy_J_per_m2": 1.53, "work_function_eV": 4.12, "tensile_surface_stress_averaged_over_directions_N_per_m": 0.7, "outer_atoms_move_out_from_slab_middle_A": {"Ru": -0.15}}, "structure": {"cell": {"a": 4.275, "c": 10.003}, "sites": [["Nd", "2a", 0, 0, 0], ["Ru", "4d", 0, 0.5, 0.25], ["Ge", "4e", 0, 0, 0.366]], "relaxed_in": "r²SCAN", "starting_structure": "a calculated one from the Materials Project", "slab": {"atoms": 30, "thickness_A": 15.8, "surface_cell": {"a": 4.27, "b": 8.41, "gamma": 104.7}}}, "ground_state": {"method": "r²SCAN", "program": "our DFT code", "energy_above_hull_meV_per_atom": 0, "magnetic_order_without_4f_moments": "none"}, "notes_on_the_results": {"notes": ["The cut breaks 17.3 Nd–Ru (3.29 Å), 11.5 Nd–Ge (3.31 Å), 5.8 Ru–Ge (2.43 Å), 5.8 Ru–Ru (3.02 Å) and 2.9 Ge–Ge (2.68 Å) bonds per nm², for the two new faces together."]}, "run_times": {"this_property": ["The learned potential PET-OMat, first guess at the structure, which DFT may not use (5 atoms): 10 s on 4 vCPUs (AMD EPYC).", "The learned potential PET-OMat, screening and relaxations of candidate slabs, 3 runs (at most 112 atoms): from 47 s (1 face) to 3.0 min (12 faces) on 16 vCPUs (AMD EPYC), summing to 4.7 min.", "Our DFT code, r²SCAN relaxation in a fixed cell, 5 runs (cell with vacuum): from 20 s (15 atoms, 81 k-points, 5 steps) to 71 s (40 atoms, 36 k-points, 5 steps) on 16 vCPUs (AMD EPYC), summing to 3.7 min.", "Our DFT code, r²SCAN single point, 4 runs: from 22 s (5 atoms, 13×13×13 k-mesh) to 97 s (5 atoms, 2,275 k-points) on 4 vCPUs (AMD EPYC), summing to 3.9 min.", "Our DFT code, r²SCAN single point, 6 runs: from 14 s (10 atoms, 1,105 k-points) to 1.9 min (30 atoms, 91 k-points, cell with vacuum) on 16 vCPUs (AMD EPYC), summing to 5.0 min.", "Together these used 3.8 vCPU-hours.", "These runs were for 5 cuts of its faces together."]}}